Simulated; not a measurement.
{"material": "amorphous SiO₂/largely crystalline HfO₂ with an oxide layer of 50% Ta and 50% V", "family": "dipole layers between amorphous silica and largely crystalline hafnia", "design": {"dopant": "Ta", "codopant": "V", "share": 50}, "added_cations_1e14_per_cm2": {"Ta": 3.63, "V": 3.63}, "method": "Learned potentials made this structure. NEP89 quenched the two films, and PET-MAD relaxed them, and then, with every mass set to 25 u, melted the middle of the stack at 5000 K, held it at 3200 K for 4.5 ps, cooled it to 1400 K in 9 ps and then to 100 K, and relaxed it. r²SCAN at 500 eV (PAW, Γ point, dipole correction) then relaxed it for up to 12 steps, towards 0.12 eV/Å. Atoms tagged 0 stayed where the potentials put them, and those tagged 2 moved as one body. The undoped stacks' and crystalline oxides' values were calculated beforehand in the DFT code, with the same PAW files. A threshold shift is the vacuum step of a blank, which is the same stack with a layer of HfO₂, less this stack's.", "check_against_measurements": "This method missed its check: for six elements, differences between mean shifts were 0.32 V off, where 0.25 was allowed and predicting no change gives 0.44. That supports a large change's direction, and not its size. The other quantities are unchecked. No measured shift was compared for V.", "limits": "There is no silicon channel, gate metal or fixed charge, and the layer was put at the interface by hand. The potentials have no explicit long-range electrostatics. PET-MAD's energies favour large dipoles more than r²SCAN's do, so it probably exaggerates differences between layers. The slab's free faces can set its gap. The melt's height is fixed by an assumed volume for each oxide, which the added thickness mostly repeats.", "note": "This is one small glass. Its step scatters from glass to glass by 0.6 to 1.2 V, depending on the layer, so only the mean of many is a prediction. A state's shares are as the DFT code divides it among the atoms, and another division would give other shares.", "zero_of_the_shifts": "The blank only adds HfO₂ to HfO₂, which should shift nothing, yet its vacuum step lies 0.26 ± 0.05 V from that of the stack with no layer, for an unknown cause. So the zero of these shifts is unsure by about that much, and those from the blank were mostly more negative than the measured ones.", "threshold_shift_of_all_cells_V": {"mean": -0.324, "standard_error": 0.056, "cells": 124, "mean_from_the_stack_with_no_layer": -0.07}, "r2SCAN": {"vacuum_step_hafnia_less_silica_eV": -0.181, "slab_gap_eV": 0.921, "highest_filled_state_shares": {"Si": 0.0, "O": 0.96, "Hf": 0.04, "Ta": 0.0, "V": 0.0}, "lowest_empty_state_shares": {"Si": 0.0, "O": 0.27, "Hf": 0.02, "Ta": 0.01, "V": 0.69}, "threshold_shift_V": -0.215, "largest_force_left_eV_per_angstrom": 0.085, "dopants": {"Ta": {"effective_coordination_number": 5.23, "oxygen_bond_angstrom": 1.964, "share_of_its_oxygens_on_Si": 0.21, "share_of_its_oxygens_on_Hf": 0.53}, "V": {"effective_coordination_number": 3.94, "oxygen_bond_angstrom": 1.73, "share_of_its_oxygens_on_Si": 0.13, "share_of_its_oxygens_on_Hf": 0.4}}, "Si_O_Si_bridges": 43, "oxygens_on_one_Si": 10, "O_O_bonds": 0}, "structure_from_the_learned_potentials": {"cell_angstrom": [10.5, 10.5, 31.0], "elements": "Si O O Si Si Si Si O O Si Si O Si O O O O O O Si O O Si O O O O Si O Si O Si O O O O O O Si O O O Si O Si O Si Si O Si O Si Si O O Si O O O O O O O Si O Si O O O O O O O O O O Hf O O O O O O Hf Hf O Hf Hf Hf Hf O Hf O O Hf Hf Hf O O O O O O Hf Hf O O O O O O O Hf O O Hf O O O O O Hf O Hf O O O O O O O Hf O Hf O Hf Hf O O O Hf O Hf Hf O O Ta O Ta O V O O O O O O Ta V O O Ta O V O O O O O O O V", "tags": "1110011111001010100011011001101010001010101110000111001010011011011101011112112112111111121112112111212211211121221112212111221212211211211122111111111111111111111111111111", "positions_angstrom": [[1.902, 7.576, 11.505], [3.936, 4.227, 10.818], [1.213, 7.332, 12.961], [3.596, 3.694, 6.757], [5.059, 10.08, 8.577], [7.164, 4.81, 12.297], [1.184, 4.269, 13.274], [8.411, 1.245, 18.568], [9.16, 7.416, 14.192], [8.391, 5.552, 17.797], [6.963, 6.134, 8.344], [6.933, 4.547, 8.635], [10.057, 9.528, 11.104], [4.485, 0.013, 5.366], [5.575, 4.766, 12.711], [4.47, 0.942, 7.881], [2.227, 0.741, 12.845], [0.477, 1.61, 8.024], [4.698, 9.013, 7.429], [1.615, 8.083, 7.216], [2.803, 4.567, 13.162], [10.208, 5.755, 9.501], [4.222, 6.594, 6.71], [0.538, 4.461, 11.774], [7.598, 3.837, 11.052], [10.227, 4.294, 7.366], [6.672, 10.283, 8.743], [4.631, 9.091, 11.414], [4.266, 2.482, 12.813], [5.058, 1.201, 6.364], [7.939, 4.506, 13.716], [3.952, 9.093, 5.965], [9.957, 0.02, 9.837], [4.401, 7.62, 5.429], [2.312, 8.982, 6.007], [0.42, 6.954, 7.143], [7.647, 1.379, 12.399], [8.428, 6.353, 7.642], [4.181, 3.02, 9.758], [5.656, 6.439, 7.452], [0.91, 8.653, 10.826], [4.059, 3.789, 8.304], [3.562, 1.237, 12.05], [3.357, 1.75, 10.478], [7.141, 3.244, 9.575], [4.502, 2.638, 5.913], [7.608, 0.792, 7.844], [0.862, 3.185, 7.841], [8.03, 2.126, 8.716], [7.385, 7.659, 11.067], [1.361, 0.745, 15.865], [0.934, 5.014, 10.292], [9.959, 5.845, 7.882], [2.048, 3.235, 6.741], [8.723, 8.571, 11.127], [10.395, 0.1, 8.278], [6.953, 7.153, 9.594], [1.39, 3.783, 9.268], [3.802, 5.15, 6.109], [4.367, 9.525, 9.884], [3.413, 8.092, 11.777], [8.996, 0.065, 7.415], [9.273, 1.141, 14.589], [4.147, 4.053, 12.419], [0.916, 9.347, 8.017], [7.491, 5.071, 15.169], [5.724, 2.513, 9.838], [6.078, 8.435, 11.65], [6.688, 1.162, 6.528], [1.98, 6.232, 10.601], [2.917, 7.122, 7.625], [7.588, 6.328, 11.957], [3.824, 7.795, 20.081], [1.188, 0.545, 21.192], [9.77, 9.871, 17.844], [6.774, 0.252, 25.633], [5.131, 5.906, 16.852], [1.478, 3.468, 16.324], [8.704, 6.028, 23.993], [1.402, 3.48, 21.064], [4.491, 10.055, 19.064], [9.968, 3.988, 23.252], [7.006, 6.626, 20.151], [10.366, 0.692, 19.426], [1.703, 5.437, 16.285], [9.499, 2.434, 20.601], [2.069, 6.666, 19.938], [5.235, 6.636, 21.152], [0.21, 2.365, 22.324], [5.302, 5.828, 24.503], [9.174, 7.51, 21.847], [5.629, 2.321, 22.629], [9.139, 6.873, 18.355], [3.615, 9.42, 24.461], [5.757, 10.094, 20.813], [10.386, 5.956, 22.696], [7.641, 7.606, 23.287], [3.868, 10.281, 21.626], [6.522, 1.419, 20.698], [0.701, 5.318, 14.446], [6.686, 4.83, 25.477], [6.234, 4.178, 15.758], [0.406, 7.529, 23.757], [5.534, 9.871, 24.443], [4.486, 3.656, 19.596], [6.494, 8.475, 21.672], [7.448, 2.695, 23.544], [6.366, 6.02, 22.767], [4.038, 2.591, 21.412], [4.071, 7.283, 22.623], [2.026, 2.491, 23.378], [1.426, 5.318, 18.383], [2.778, 0.563, 23.206], [6.1, 7.899, 24.613], [4.2, 5.2, 18.402], [8.45, 7.84, 19.952], [3.619, 5.204, 20.822], [6.42, 0.284, 22.826], [4.66, 4.115, 23.48], [7.218, 9.38, 19.158], [3.548, 6.56, 25.005], [2.942, 4.071, 22.461], [0.612, 2.338, 18.396], [1.073, 9.225, 16.902], [8.583, 9.286, 23.904], [9.927, 0.82, 23.348], [1.698, 0.108, 18.487], [8.939, 2.415, 25.582], [3.43, 6.048, 15.805], [1.875, 5.654, 22.971], [4.495, 1.306, 24.03], [0.329, 4.03, 19.457], [0.272, 5.797, 20.659], [8.216, 0.944, 24.464], [5.294, 7.79, 17.505], [10.286, 9.301, 22.543], [8.341, 4.071, 24.678], [9.481, 9.707, 20.616], [1.535, 8.217, 21.299], [6.25, 3.924, 20.72], [2.498, 7.687, 23.761], [1.493, 9.618, 23.509], [7.557, 2.853, 19.685], [2.596, 9.559, 20.079], [7.976, 8.933, 16.38], [0.519, 9.261, 14.777], [4.686, 9.515, 17.182], [6.041, 2.813, 18.229], [2.333, 2.034, 17.116], [0.68, 7.252, 16.188], [7.907, 10.221, 17.815], [6.74, 6.576, 15.147], [6.827, 5.549, 17.865], [7.589, 9.53, 13.774], [4.575, 10.482, 12.224], [8.748, 5.16, 16.224], [4.09, 0.913, 16.598], [0.632, 0.823, 13.945], [7.114, 8.425, 15.023], [1.594, 8.129, 18.683], [3.921, 3.218, 16.29], [5.522, 2.312, 16.398], [6.43, 1.643, 14.844], [0.246, 7.529, 14.414], [0.8, 2.724, 13.69], [5.619, 9.095, 15.338], [8.879, 4.287, 18.78], [10.246, 10.397, 12.467], [6.447, 0.369, 17.142], [3.036, 9.037, 16.585], [3.191, 2.443, 18.753], [7.706, 0.848, 13.877]]}, "structure_after_r2SCAN": {"cell_angstrom": [10.5, 10.5, 31.0], "elements": "Si O O Si Si Si Si O O Si Si O Si O O O O O O Si O O Si O O O O Si O Si O Si O O O O O O Si O O O Si O Si O Si Si O Si O Si Si O O Si O O O O O O O Si O Si O O O O O O O O O O Hf O O O O O O Hf Hf O Hf Hf Hf Hf O Hf O O Hf Hf Hf O O O O O O Hf Hf O O O O O O O Hf O O Hf O O O O O Hf O Hf O O O O O O O Hf O Hf O Hf Hf O O O Hf O Hf Hf O O Ta O Ta O V O O O O O O Ta V O O Ta O V O O O O O O O V", "tags": "1110011111001010100011011001101010001010101110000111001010011011011101011112112112111111121112112111212211211121221112212111221212211211211122111111111111111111111111111111", "positions_angstrom": [[1.99, 7.544, 11.423], [3.994, 4.206, 10.806], [1.286, 7.229, 12.85], [3.596, 3.694, 6.757], [5.059, 10.08, 8.577], [7.25, 4.757, 12.235], [1.255, 4.181, 13.201], [8.642, 1.079, 18.358], [9.269, 7.293, 14.113], [8.623, 5.36, 17.625], [6.963, 6.134, 8.344], [6.933, 4.547, 8.635], [10.127, 9.463, 11.052], [4.485, 0.013, 5.366], [5.669, 4.701, 12.685], [4.47, 0.942, 7.881], [2.317, 0.644, 12.754], [0.477, 1.61, 8.024], [4.698, 9.013, 7.429], [1.615, 8.083, 7.216], [2.874, 4.491, 13.13], [10.219, 5.765, 9.499], [4.222, 6.594, 6.71], [0.589, 4.463, 11.735], [7.669, 3.791, 11.0], [10.227, 4.294, 7.366], [6.672, 10.283, 8.743], [4.704, 9.055, 11.4], [4.345, 2.428, 12.774], [5.058, 1.201, 6.364], [8.111, 4.39, 13.571], [3.952, 9.093, 5.965], [9.982, 0.009, 9.837], [4.401, 7.62, 5.429], [2.312, 8.982, 6.007], [0.42, 6.954, 7.143], [7.87, 1.269, 12.234], [8.428, 6.353, 7.642], [4.208, 3.005, 9.74], [5.656, 6.439, 7.452], [1.0, 8.628, 10.751], [4.059, 3.789, 8.304], [3.649, 1.188, 12.001], [3.4, 1.724, 10.446], [7.153, 3.235, 9.552], [4.502, 2.638, 5.913], [7.608, 0.792, 7.844], [0.862, 3.185, 7.841], [8.03, 2.126, 8.716], [7.442, 7.625, 11.041], [1.542, 0.618, 15.712], [0.963, 5.025, 10.261], [9.959, 5.845, 7.882], [2.048, 3.235, 6.741], [8.806, 8.495, 11.056], [10.395, 0.1, 8.278], [6.949, 7.152, 9.582], [1.39, 3.783, 9.268], [3.802, 5.15, 6.109], [4.395, 9.494, 9.88], [3.488, 8.051, 11.756], [8.996, 0.065, 7.415], [9.397, 1.063, 14.535], [4.232, 4.003, 12.397], [0.916, 9.347, 8.017], [7.7, 4.915, 15.04], [5.745, 2.497, 9.819], [6.15, 8.405, 11.645], [6.688, 1.162, 6.528], [2.056, 6.211, 10.506], [2.917, 7.122, 7.625], [7.646, 6.287, 11.913], [4.068, 7.597, 19.877], [1.44, 0.38, 20.984], [9.983, 9.69, 17.656], [7.002, 0.039, 25.422], [5.35, 5.757, 16.685], [1.696, 3.334, 16.1], [8.931, 5.816, 23.782], [1.63, 3.28, 20.864], [4.725, 9.875, 18.854], [10.196, 3.775, 23.04], [7.289, 6.503, 19.948], [10.608, 0.52, 19.24], [1.903, 5.306, 16.147], [9.735, 2.243, 20.396], [2.317, 6.47, 19.763], [5.484, 6.431, 20.934], [0.442, 2.158, 22.13], [5.529, 5.616, 24.291], [9.409, 7.315, 21.644], [5.851, 2.121, 22.444], [9.403, 6.678, 18.138], [3.842, 9.207, 24.25], [5.997, 9.902, 20.623], [10.608, 5.745, 22.498], [7.868, 7.394, 23.075], [4.099, 10.078, 21.419], [6.753, 1.239, 20.502], [0.792, 5.235, 14.368], [6.914, 4.617, 25.265], [6.455, 4.0, 15.606], [0.634, 7.316, 23.545], [5.762, 9.658, 24.231], [4.718, 3.464, 19.407], [6.662, 8.279, 21.503], [7.675, 2.482, 23.332], [6.601, 5.809, 22.544], [4.278, 2.394, 21.205], [4.293, 7.045, 22.404], [2.253, 2.279, 23.166], [1.68, 5.117, 18.216], [3.006, 0.35, 22.994], [6.327, 7.686, 24.402], [4.465, 5.036, 18.244], [8.756, 7.658, 19.733], [3.842, 4.994, 20.623], [6.647, 0.071, 22.614], [4.887, 3.902, 23.268], [7.478, 9.21, 18.972], [3.775, 6.347, 24.793], [3.167, 3.865, 22.257], [0.829, 2.164, 18.173], [1.32, 9.054, 16.751], [8.81, 9.073, 23.693], [10.154, 0.607, 23.137], [1.911, -0.082, 18.324], [9.166, 2.203, 25.371], [3.628, 5.919, 15.676], [2.102, 5.442, 22.759], [4.722, 1.093, 23.818], [0.557, 3.836, 19.276], [0.488, 5.602, 20.455], [8.444, 0.731, 24.252], [5.504, 7.633, 17.346], [10.507, 9.094, 22.363], [8.568, 3.858, 24.466], [9.726, 9.54, 20.43], [1.768, 8.022, 21.088], [6.487, 3.775, 20.496], [2.725, 7.474, 23.549], [1.72, 9.406, 23.298], [7.779, 2.672, 19.493], [2.841, 9.364, 19.883], [8.167, 8.76, 16.22], [0.664, 9.116, 14.67], [4.917, 9.348, 16.974], [6.258, 2.617, 18.039], [2.552, 1.913, 16.913], [0.869, 7.11, 16.07], [8.144, 10.059, 17.633], [6.951, 6.415, 15.02], [7.06, 5.391, 17.678], [7.803, 9.402, 13.619], [4.683, 10.455, 12.192], [8.976, 4.952, 16.06], [4.301, 0.768, 16.444], [0.744, 0.727, 13.865], [7.344, 8.262, 14.843], [1.861, 7.932, 18.487], [4.124, 3.063, 16.072], [5.722, 2.148, 16.207], [6.579, 1.474, 14.622], [0.366, 7.385, 14.323], [0.873, 2.632, 13.562], [5.837, 8.921, 15.141], [9.105, 4.098, 18.597], [10.32, 10.289, 12.431], [6.686, 0.203, 16.938], [3.265, 8.897, 16.352], [3.377, 2.307, 18.558], [7.895, 0.718, 13.708]]}, "run_times": ["melt and quench of 2 cells with the learned potential PET-MAD, 64 runs (172 atoms): 1,992 to 7,139 s each on 4 vCPUs (AMD EPYC, Intel Xeon).", "r²SCAN relaxation, 128 runs (172 atoms): 123 to 1,000 s each on 16 vCPUs (AMD EPYC, Intel Xeon).", "HSE06 single point, 4 runs (172 atoms): 624 to 1,039 s each on 16 vCPUs (AMD EPYC, Intel Xeon)."]}